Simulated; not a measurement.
{"formula": "Ag3SbTe3", "space_group": "R-3", "property": "phonon spectrum", "method": {"name": "harmonic phonons by finite displacements in r²SCAN+rVV10", "program": "The DFT code for the forces and phonopy 4.13 for the interpolation, with our own scripts for the force constants and sums", "known_error": "In our tests of r²SCAN on insulators without moments, the highest optical frequency at Γ, without any longitudinal shift, was typically 1.3% from the measured one (91 crystals) and the entropy at 298 K 1.2% (62), with nine in ten within about 6 and 4%, but one soft polar mode was 30% too low."}, "notes": ["The force constants are from frozen waves at 4 distinct wavevectors, on a superlattice that is at least 15 Å across.", "The LO–TO splitting is from Born charges and ε∞ found by perturbation theory with r²SCAN.", "The optical frequencies at Γ are without the shift of the longitudinal modes.", "The sums over the modes are given whether or not the crystal survives to each temperature, and leave out anharmonicity and thermal expansion.", "An instability between the calculated wavevectors could be missed, as could a weak one to a uniform strain.", "The Debye temperature is that of a Debye spectrum with the same mean frequency, and can lie far from the usual one, which rests on the sound waves.", "Wavevectors q are in the reciprocal axes of the conventional cell.", "The values leave out spin–orbit coupling.", "The remaining notes are on the crystal's structure and ground state.", "r²SCAN+rVV10 puts Cu's and Ag's filled d levels too high, so such a compound's gap is typically 0.6 to 1.1 eV too narrow, and can close."], "caution": "Some of these results are doubtful; see the notes after them.", "values": {"has_imaginary_modes": false, "highest_frequency_cm-1": 151, "optical_frequencies_at_gamma_cm-1": [37, 39, 39, 40, 40, 41, 46, 46, 51, 60, 67, 67, 68, 72, 72, 76, 76, 86, 86, 90, 90, 92, 97, 106, 111, 114, 114, 115, 116, 116, 123, 123, 123, 137, 138, 138, 140, 142, 142], "highest_longitudinal_frequency_at_gamma_cm-1": 147, "frequencies_at_zone_boundary_cm-1": {"q = (1/2, 0, 1/2)": [21, 26, 30, 32, 32, 33, 44, 47, 50, 53, 54, 55, 59, 60, 63, 68, 72, 73, 75, 78, 81, 86, 94, 98, 99, 101, 104, 104, 109, 114, 116, 117, 118, 121, 121, 132, 135, 136, 139, 140, 143, 144], "q = (0, 1/2, 1)": [26, 30, 31, 34, 38, 40, 41, 44, 46, 48, 51, 52, 55, 60, 63, 64, 72, 77, 79, 79, 82, 86, 94, 95, 99, 100, 103, 106, 108, 111, 116, 117, 120, 121, 126, 129, 133, 135, 138, 141, 143, 144], "q = (0, 0, 3/2)": [30, 30, 33, 33, 38, 38, 48, 48, 52, 52, 52, 53, 56, 56, 60, 64, 64, 76, 81, 83, 83, 89, 90, 90, 94, 94, 100, 104, 104, 109, 116, 116, 116, 116, 122, 123, 137, 137, 143, 143, 144, 151]}, "dispersion_cm-1": {"(ζ, 0, 0)": {"ζ = 0": [0, 0, 0, 37, 39, 40, 40, 41, 46, 46, 51, 54, 60, 67, 68, 70, 72, 72, 76, 80, 86, 86, 90, 92, 97, 107, 111, 114, 114, 114, 115, 116, 123, 123, 123, 134, 137, 138, 139, 140, 142, 142], "ζ = 3/4*": [17, 21, 27, 28, 35, 37, 45, 46, 48, 51, 53, 54, 59, 62, 63, 66, 72, 73, 77, 78, 86, 87, 93, 95, 98, 100, 102, 106, 110, 113, 115, 116, 117, 121, 123, 125, 135, 136, 141, 142, 144, 145], "ζ = 3/2": [26, 30, 31, 34, 38, 40, 41, 44, 46, 48, 51, 52, 55, 60, 63, 64, 72, 77, 79, 79, 82, 86, 94, 95, 99, 100, 103, 106, 108, 111, 116, 117, 120, 121, 126, 129, 133, 135, 138, 141, 143, 144]}, "(ζ, ζ, 0)": {"ζ = 0": [0, 0, 0, 37, 39, 40, 40, 41, 46, 46, 51, 54, 60, 67, 68, 70, 72, 72, 76, 80, 86, 86, 90, 92, 97, 107, 111, 114, 114, 114, 115, 116, 123, 123, 123, 134, 137, 138, 139, 140, 142, 142], "ζ = 1/3*": [13, 24, 26, 31, 34, 41, 42, 44, 47, 50, 54, 54, 56, 60, 67, 68, 72, 73, 81, 82, 86, 89, 90, 95, 99, 100, 103, 106, 109, 112, 112, 115, 119, 120, 127, 130, 132, 136, 137, 142, 144, 145], "ζ = 1/2": [26, 30, 31, 34, 38, 40, 41, 44, 46, 48, 51, 52, 55, 60, 63, 64, 72, 77, 79, 79, 82, 86, 94, 95, 99, 100, 103, 106, 108, 111, 116, 117, 120, 121, 126, 129, 133, 135, 138, 141, 143, 144]}, "(0, 0, ζ)": {"ζ = 0": [0, 0, 0, 37, 39, 39, 40, 40, 41, 46, 46, 51, 60, 67, 67, 68, 72, 72, 76, 76, 86, 86, 90, 90, 92, 99, 107, 111, 114, 114, 115, 116, 116, 123, 123, 137, 138, 138, 139, 142, 142, 147], "ζ = 3/4*": [18, 18, 32, 33, 42, 42, 42, 44, 44, 49, 51, 51, 58, 58, 64, 67, 67, 68, 80, 80, 89, 89, 89, 92, 92, 96, 101, 109, 109, 109, 115, 115, 120, 121, 121, 129, 138, 138, 142, 142, 143, 149], "ζ = 3/2": [30, 30, 33, 33, 38, 38, 48, 48, 52, 52, 52, 53, 56, 56, 60, 64, 64, 76, 81, 83, 83, 89, 90, 90, 94, 94, 100, 104, 104, 109, 116, 116, 116, 116, 122, 123, 137, 137, 143, 143, 144, 151]}}, "density_of_states": {"bin_width_cm-1": 10, "percent_of_modes": [0, 2, 5, 6, 10, 9, 7, 7, 7, 7, 9, 10, 6, 8, 7, 0]}, "mean_frequency_cm-1": 85, "mean_frequency_by_element_cm-1": {"Ag": 76, "Sb": 84, "Te": 94}, "debye_temperature_of_the_mean_frequency_K": 163, "widest_gap_cm-1": 0, "zero_point_energy_meV_per_atom": 15.8, "vibrational_free_energy_meV_per_atom": {"50 K": 13, "100 K": 4, "200 K": -31, "298 K": -78, "600 K": -267, "1000 K": -577}, "vibrational_entropy_J_per_K_mol_atoms": {"50 K": 11.8, "100 K": 24.9, "200 K": 40.9, "298 K": 50.6, "600 K": 67.9, "1000 K": 80.6}, "isochoric_heat_capacity_J_per_K_mol_atoms": {"50 K": 15.5, "100 K": 21.7, "200 K": 24.0, "298 K": 24.5, "600 K": 24.8, "1000 K": 24.9}, "isochoric_specific_heat_at_298_K_J_per_g_K": 0.207, "mean_on_site_force_constant_N_per_m": {"Ag": 46, "Sb": 59, "Te": 76}, "rms_displacement_along_one_axis_at_298_K_Å": null, "rms_displacement_along_one_axis_at_0_K_Å": null, "rms_displacement_by_axis_at_298_K_Å": null}, "structure": {"cell": {"a": 7.657, "c": 22.46}, "sites": [["Ag", "18f", 0.0087, 0.3643, 0.3655], ["Sb", "6c", 0, 0, 0.1686], ["Te", "18f", 0.0008, 0.68, 0.4273]], "relaxed_in": "r²SCAN+rVV10", "starting_structure": "a calculated one from the Alexandria database"}, "ground_state": {"method": "r²SCAN+rVV10", "program": "dft", "energy_above_hull_meV_per_atom": 36, "magnetic_order": "none"}, "notes_on_the_results": {"notes": ["No mode is imaginary at the wavevectors that were calculated. Between them the interpolation dips to 9i cm⁻¹ in a few modes, which is probably its own error.", "The zone's boundary is listed only where a wave doubles the cell. The softest mode there has 49% of its kinetic energy on Ag, 28% on Sb and 23% on Te, and moves the atoms mostly perpendicular to c.", "The spectrum has no gap wider than 6 cm⁻¹.", "The displacements are unsettled and may be far off, and the sums at 50 to 200 K are less sure than the rest, since they rest on the longest waves, which the interpolation makes too soft.", "The dispersion's lines are in the reciprocal axes of the conventional cell, and run from Γ up to the wave that doubles the primitive cell. A point with * is interpolated, which is least sure for the lowest branches, and can make a real mode imaginary. At ζ = 0 the longitudinal modes have their shift for that direction. Here the interpolation may well make the lowest modes too soft."]}, "run_times": {"this_property": ["r²SCAN+rVV10 single point, 64 runs: from 21 s (14 atoms, 200 k-points) to 5.4 min (28 atoms, 100 k-points) on 16 vCPUs, summing to 2.4 h.", "r²SCAN DFPT permittivity and Born charges with their ground state (14 atoms, 4×4×4 k-mesh, 7×7×7 k-mesh for the density and further k-points of its own for the field's response): 17 s on one H100 GPU.", "phonopy, phonon spectrum and thermal properties from given force constants (14 atoms): 12 s on 4 vCPUs (Intel Xeon).", "phonopy, phonon density of states from given force constants (14 atoms): 5 s on 4 vCPUs (Intel Xeon).", "phonopy, phonon dispersion from given force constants (14 atoms): 1 s on 4 vCPUs (Intel Xeon).", "Together these used 39 vCPU-hours and 17 s of an H100."]}}